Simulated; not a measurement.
{"formula": "La4MnOS6", "space_group": "P6_3mc", "property": "band gap", "method": {"name": "HSE06, without phonons or spin–orbit coupling", "program": "dft", "known_error": "In our tests on eight chalcogenides of divalent manganese, HSE06 missed the measured gap by 0.3 eV on average, and was about 1 eV too narrow in the one oxide."}, "notes": ["Excitations within a partly filled d shell can absorb light far below this gap.", "The remaining notes are on the crystal's structure and ground state.", "r²SCAN can choose the wrong magnetic order, or give one to a crystal that really has none."], "structure": {"cell": {"a": 9.517, "c": 6.855}, "sites": [["La", "2b", "1/3", "2/3", 0], ["La", "6c", 0.1975, 0.8025, 0.4672], ["Mn", "2a", 0, 0, 0.2804], ["O", "2b", "1/3", "2/3", 0.3459], ["S", "6c", 0.1231, 0.8769, 0.0679], ["S", "6c", 0.4693, 0.5307, 0.7453]], "relaxed_in": "r²SCAN", "starting_structure": "a measured one from the Crystallography Open Database"}, "values": {"band_gap_eV": 3.15, "gap_type": "indirect", "valence_top_at": "A", "conduction_bottom_at": "H", "least_direct_gap_eV": 3.3, "least_direct_gap_at": "A"}, "ground_state": {"method": "r²SCAN", "program": "dft", "energy_above_hull_meV_per_atom": 15, "band_gap_eV": 2.12, "magnetic_order": "antiferromagnetic"}, "run_times": {"this_property": ["HSE06 single point with band energies (24 atoms, 3×3×3 k-mesh, bands at 5 k-points, spin-polarised): 6.0 min on 16 vCPUs (Intel Xeon)."]}}